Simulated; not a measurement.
{"formula": "BaAl2", "space_group": "P6/mmm", "property": "relaxed structure and formation energy", "method": {"name": "r²SCAN", "program": "dft", "known_error": "On alloys and other crystals with few anions or none in our tests, it missed measured formation enthalpies by 0.05 eV per atom and volumes by 1.5% on average. Its competing phases and elements may have used any of our builds. Put on one zero, their energies agreed within 0.13 meV per atom in nine of ten, but about one magnetic run in fifty ended in another state."}, "notes": ["A learned potential took the relaxation's first steps, and DFT finished it. No distortion of lower symmetry was looked for, except any that an order of spins or orbitals brings, so the crystal may be unstable against one.", "The hull is built from a list of measured and predicted phases of these elements, in the same method. Most of those were relaxed by a learned potential and then loosely by DFT, which in a few left the potential's cell as it was.", "The states at the Fermi level are averaged over about 0.1 eV.", "The formation energy is relative to bcc Ba and fcc Al."], "values": {"formation_energy_eV_per_atom": -0.263, "energy_above_hull_meV_per_atom": 33, "cohesive_energy_eV_per_atom": 3.34, "band_gap_eV": 0.0, "states_at_fermi_level_per_eV_per_atom": 0.6, "unenhanced_sommerfeld_coefficient_mJ_per_K2_per_mol_of_atoms": 1.43, "density_g_per_cm3": 3.34, "volume_Å3_per_atom": 31.68, "magnetic_order": "none", "dimensions_of_bonding": 3, "is_polar": false, "nearest_neighbours_Å": {"Al–Al": 2.64, "Ba–Al": 3.72}, "neighbours": {"Ba": "12 Al at 3.72 Å and 6 Ba at 4.58 Å", "Al": "3 Al at 2.64 Å and 6 Ba at 3.72 Å"}, "lowest_mixture_of_other_formulas": [{"formula": "Ba21Al40", "space_group": "P31m", "share_of_atoms": 0.924, "formation_energy_eV_per_atom": -0.298, "structure_is_from": "the Materials Project"}, {"formula": "BaAl4", "space_group": "I4/mmm", "share_of_atoms": 0.076, "formation_energy_eV_per_atom": -0.28, "structure_is_from": "the Materials Project"}], "energy_above_that_mixture_meV_per_atom": 33}, "structure": {"cell": {"a": 4.576, "c": 5.242}, "sites": [["Ba", "1a", 0, 0, 0], ["Al", "2d", "1/3", "2/3", 0.5]], "relaxed_in": "r²SCAN", "before_relaxation": {"source": "a calculated one from the Alexandria database", "space_group": "P6/mmm", "cell": {"a": 4.577, "c": 5.231}, "sites": [["Ba", "1a", 0, 0, 0], ["Al", "2d", "1/3", "2/3", 0.5]]}}, "notes_on_the_results": {"notes": ["Another structure of this formula, one built by analogy with a form of SrAl₂, in space group P4/nmm, lies 27 meV per atom below the crystal. That structure has a formation energy of −0.291 eV per atom and 29.3 Å³ per atom, and is listed with 6 atoms in its primitive cell. On its own mesh of k-points, that structure's gap is zero in r²SCAN.", "The relaxed crystal is itself among the listed phases, one built by analogy with a form of BaGa₂.", "No lower state came from starting with parallel or opposed spins."]}, "run_times": {"relaxation_and_ground_state": ["The learned potential PET-MAD, first guess at the structure, which DFT may not use (3 atoms): 21 s on 4 vCPUs (Intel Xeon).", "r²SCAN single point, 8 runs: from 6 s (3 atoms, 448 k-points, light settings) to 14 s (6 atoms, 224 k-points, spin-polarised, light settings) on 4 vCPUs (Intel Xeon), summing to 73 s.", "r²SCAN relaxation (3 atoms, 8×8×8 k-mesh, 5 steps): 11 s on 4 vCPUs (Intel Xeon).", "r²SCAN relaxation (3 atoms, 2,925 k-points, 4 steps): 9 s on 16 vCPUs (Intel Xeon).", "r²SCAN single point with band energies (3 atoms, 648 k-points, bands at 186 k-points): 8 s on 4 vCPUs (Intel Xeon).", "Together these used 9.9 vCPU-minutes."]}}